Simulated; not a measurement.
{"material": "Pb(111) on TiAl-ended Ti₃AlC(001) (antiperovskite structure)", "family": "metal films on ceramics with which they would react", "design": {"metal": "Pb(111)", "substrate": "Ti3AlC(001):TiAl"}, "interface": "Pb(111) on TiAl-ended Ti₃AlC(001) (antiperovskite structure)", "metal_structure": "fcc", "model": "A clean film on a clean face, at 0 K. It is strained to a common cell with at least six of its atoms to a layer, and never to a smaller one or a multiple of that, even where the two lattices match, so it usually meets the face at many different sites. The work of adhesion is the work to part them, or twice the metal's surface energy if that is less. The contact angle follows from it by the Young–Dupré equation.", "method": "r²SCAN+rVV10 with PAW at 450 eV, in the DFT code. The learned potential PET-MAD searched for the face's reconstruction and the film's placing, and DFT relaxed the lowest that it found, with the ceramic's lower half held and the film's outer layers rigid. There is no dipole correction. Each material's crystal and surface energy, and an insulator's band edges, were calculated once beforehand, and aren't among this design's timed runs.", "check_against_measurements": {"summary": "This method failed its check. On 45 pairs that would react, changes in the work of adhesion were 1.3 J/m² from those of liquid drops, mostly read at second hand, where 0.45 was allowed and predicting none gives 0.94. Under half of the large changes had the right sign. The drops' works were divided by 0.78, for temperature. A real drop lies on the products of its reaction, while this film lies on the unreacted crystal. The angle was not scored, and the height and any barrier are unchecked.", "properties": {}}, "warnings": ["This face's ending names its highest atoms, or an ionic crystal's highest cation, which needn't make up its whole outer plane."], "work_of_adhesion_J_per_m2": 0.93, "work_to_part_J_per_m2": 1.72, "work_to_part_before_sides_relax_J_per_m2": 2.02, "work_to_part_by_PET_MAD_J_per_m2": 1.51, "given_back_as_sides_relax_J_per_m2": {"film": 0.25, "ceramic": 0.05}, "contact_angle_degrees": 0, "metal_surface_energy_J_per_m2": 0.47, "ceramic_surface_energy_mean_of_both_faces_J_per_m2": 2.25, "first_layer_above_highest_ceramic_atom_angstrom": 2.33, "first_layer_to_nearest_ceramic_atom": {"Pb–Ti": {"least_angstrom": 2.91, "mean_angstrom": 2.98, "film_atoms": 12, "film_atoms_near_the_least": 12, "near_means_within_angstrom": 0.35}, "Pb–Al": {"least_angstrom": 3.0, "mean_angstrom": 3.11, "film_atoms": 12, "film_atoms_near_the_least": 12, "near_means_within_angstrom": 0.35}, "Pb–C": {"least_angstrom": 4.74, "mean_angstrom": 4.83, "film_atoms": 12, "film_atoms_near_the_least": 12, "near_means_within_angstrom": 0.35}}, "in_the_top_angstrom_of_a_cell_of_the_bare_face": "1 Ti and 1 Al", "area_angstrom2": 121.2, "film_principal_strains": [0.0163, -0.0651], "angle_as_laid_between_film_shortest_in_plane_bond_and_face_shortest_repeat_degrees": 11.3, "k_mesh": [3, 2, 1], "crystals": ["Ti₃AlC is indexed in Pm-3m, with a = 4.160 Å, as DFT relaxed it. It started from the Materials Project's entry mp-3271, which PET-MAD relaxed first."], "structure_relaxed_by_PET_MAD": {"cell_angstrom": [[4.16, 8.321, 0.0], [-12.481, 4.16, 0.0], [0.0, 0.0, 29.003]], "elements": ["Ti", "Ti", "Ti", "Ti", "Ti", "Ti", "Ti", "Al", "Al", "Al", "Al", "Al", "Al", "Al", "Ti", "Ti", "Ti", "Ti", "Ti", "Ti", "Ti", "Ti", "Ti", "Ti", "Ti", "Ti", "Ti", "Ti", "C", "C", "C", "C", "C", "C", "C", "Ti", "Ti", "Ti", "Ti", "Ti", "Ti", "Ti", "Al", "Al", "Al", "Al", "Al", "Al", "Al", "Ti", "Ti", "Ti", "Ti", "Ti", "Ti", "Ti", "Ti", "Ti", "Ti", "Ti", "Ti", "Ti", "Ti", "C", "C", "C", "C", "C", "C", "C", "Pb", "Pb", "Pb", "Pb", "Pb", "Pb", "Pb", "Pb", "Pb", "Pb", "Pb", "Pb", "Pb", "Pb", "Pb", "Pb", "Pb", "Pb", "Pb", "Pb", "Pb", "Pb", "Pb", "Pb", "Pb", "Pb", "Pb", "Pb", "Pb", "Pb", "Pb", "Pb", "Pb", "Pb", "Pb", "Pb", "Pb", "Pb", "Pb", "Pb", "Pb", "Pb", "Pb", "Pb", "Pb", "Pb", "Pb", "Pb"], "positions_angstrom": [[-6.218, 2.1, 11.943], [-6.244, 6.232, 11.895], [-2.108, 2.065, 11.892], [-2.058, 6.253, 11.894], [-6.244, 10.399, 11.926], [-10.397, 6.254, 11.893], [2.061, 6.23, 11.942], [-8.339, 4.185, 11.77], [-8.306, 8.299, 11.759], [-4.131, 4.156, 11.747], [-4.162, 8.323, 11.778], [4.166, 8.318, 11.772], [-0.03, 4.164, 11.758], [-0.001, 8.321, 11.756], [-6.225, 4.159, 9.82], [-6.216, 8.318, 9.812], [-2.077, 4.159, 9.81], [-2.1, 8.328, 9.814], [-10.419, 4.161, 9.815], [2.064, 4.16, 9.819], [2.102, 8.311, 9.812], [-4.166, 10.419, 9.824], [-8.324, 6.239, 9.819], [-4.162, 2.058, 9.81], [-4.159, 6.238, 9.8], [-8.321, 10.377, 9.821], [-0.007, 2.076, 9.801], [-0.005, 6.257, 9.812], [-6.244, 2.083, 9.838], [-6.24, 6.238, 9.816], [-2.083, 2.074, 9.814], [-2.082, 6.244, 9.816], [-6.243, 10.4, 9.83], [-10.406, 6.24, 9.816], [2.078, 6.235, 9.837], [-6.241, 2.08, 7.746], [-6.241, 6.241, 7.746], [-2.08, 2.08, 7.746], [-2.08, 6.241, 7.746], [-6.241, 10.401, 7.746], [-10.401, 6.241, 7.746], [2.08, 6.241, 7.746], [-8.321, 4.16, 7.746], [-8.321, 8.321, 7.746], [-4.16, 4.16, 7.746], [-4.16, 8.321, 7.746], [0.0, 0.0, 7.746], [0.0, 4.16, 7.746], [0.0, 8.321, 7.746], [-6.241, 4.16, 5.813], [-6.241, 8.321, 5.813], [-2.08, 4.16, 5.813], [-2.08, 8.321, 5.813], [-10.401, 4.16, 5.813], [2.08, 4.16, 5.813], [2.08, 8.321, 5.813], [-4.16, 10.401, 5.815], [-8.321, 6.241, 5.815], [-4.16, 2.08, 5.815], [-4.16, 6.241, 5.815], [-8.321, 10.401, 5.815], [-0.0, 2.08, 5.815], [-0.0, 6.241, 5.815], [-6.24, 2.08, 5.5], [-6.24, 6.241, 5.5], [-2.08, 2.08, 5.5], [-2.08, 6.241, 5.5], [-6.24, 10.401, 5.5], [-10.401, 6.241, 5.5], [2.08, 6.241, 5.5], [-1.652, 8.593, 14.378], [-3.932, 6.226, 14.246], [-6.523, 4.247, 14.291], [-4.439, 10.043, 14.358], [-6.815, 7.769, 14.392], [-9.814, 4.743, 14.415], [-8.045, 10.784, 14.348], [-10.11, 8.247, 14.292], [-12.71, 6.251, 14.238], [-10.837, 12.211, 14.375], [-0.507, 5.515, 14.408], [-3.658, 2.803, 14.387], [1.533, 7.949, 17.583], [-0.88, 5.503, 17.624], [-3.348, 3.089, 17.582], [-1.603, 8.945, 17.581], [-4.023, 6.511, 17.421], [-6.477, 4.133, 17.485], [-4.706, 10.004, 17.561], [-7.122, 7.576, 17.588], [-9.593, 5.16, 17.611], [-7.855, 11.031, 17.53], [-10.254, 8.576, 17.477], [-0.226, 2.037, 17.432], [-0.522, 0.45, 20.643], [1.211, 6.344, 20.643], [-1.216, 3.917, 20.643], [-3.642, 1.49, 20.643], [-1.909, 7.384, 20.643], [-4.336, 4.957, 20.643], [-6.763, 2.53, 20.643], [-5.029, 8.424, 20.643], [-7.456, 5.997, 20.643], [-9.883, 3.57, 20.643], [-8.15, 9.464, 20.643], [-10.576, 7.038, 20.643], [-0.06, 7.846, 23.503], [-2.487, 5.42, 23.503], [-4.914, 2.993, 23.503], [-3.18, 8.887, 23.503], [-5.607, 6.46, 23.503], [-8.034, 4.033, 23.503], [-6.3, 9.927, 23.503], [-8.727, 7.5, 23.503], [-11.154, 5.073, 23.503], [-9.421, 10.967, 23.503], [0.634, 4.38, 23.503], [-1.793, 1.953, 23.503]]}, "structure_relaxed_by_DFT": {"cell_angstrom": [[4.16, 8.321, 0.0], [-12.481, 4.16, 0.0], [0.0, 0.0, 29.003]], "elements": ["Ti", "Ti", "Ti", "Ti", "Ti", "Ti", "Ti", "Al", "Al", "Al", "Al", "Al", "Al", "Al", "Ti", "Ti", "Ti", "Ti", "Ti", "Ti", "Ti", "Ti", "Ti", "Ti", "Ti", "Ti", "Ti", "Ti", "C", "C", "C", "C", "C", "C", "C", "Ti", "Ti", "Ti", "Ti", "Ti", "Ti", "Ti", "Al", "Al", "Al", "Al", "Al", "Al", "Al", "Ti", "Ti", "Ti", "Ti", "Ti", "Ti", "Ti", "Ti", "Ti", "Ti", "Ti", "Ti", "Ti", "Ti", "C", "C", "C", "C", "C", "C", "C", "Pb", "Pb", "Pb", "Pb", "Pb", "Pb", "Pb", "Pb", "Pb", "Pb", "Pb", "Pb", "Pb", "Pb", "Pb", "Pb", "Pb", "Pb", "Pb", "Pb", "Pb", "Pb", "Pb", "Pb", "Pb", "Pb", "Pb", "Pb", "Pb", "Pb", "Pb", "Pb", "Pb", "Pb", "Pb", "Pb", "Pb", "Pb", "Pb", "Pb", "Pb", "Pb", "Pb", "Pb", "Pb", "Pb", "Pb", "Pb"], "positions_angstrom": [[-6.222, 2.11, 11.982], [-6.248, 6.205, 11.939], [-2.113, 2.068, 11.938], [-2.07, 6.241, 11.939], [-6.255, 10.394, 11.954], [-10.404, 6.272, 11.943], [2.056, 6.214, 11.979], [-8.352, 4.182, 11.746], [-8.304, 8.293, 11.74], [-4.131, 4.155, 11.722], [-4.168, 8.31, 11.751], [4.163, 8.322, 11.748], [-0.037, 4.158, 11.722], [-0.006, 8.317, 11.724], [-6.229, 4.158, 9.839], [-6.224, 8.316, 9.832], [-2.084, 4.158, 9.823], [-2.107, 8.327, 9.83], [-10.423, 4.162, 9.834], [2.062, 4.158, 9.839], [2.101, 8.311, 9.828], [-4.165, 10.419, 9.846], [-8.323, 6.237, 9.844], [-4.163, 2.056, 9.833], [-4.158, 6.24, 9.814], [-8.32, 10.379, 9.844], [-0.006, 2.079, 9.815], [-0.002, 6.258, 9.835], [-6.245, 2.082, 9.851], [-6.243, 6.236, 9.83], [-2.087, 2.076, 9.829], [-2.079, 6.242, 9.829], [-6.243, 10.399, 9.836], [-10.403, 6.241, 9.831], [2.079, 6.235, 9.85], [-6.241, 2.08, 7.746], [-6.241, 6.241, 7.746], [-2.08, 2.08, 7.746], [-2.08, 6.241, 7.746], [-6.241, 10.401, 7.746], [-10.401, 6.241, 7.746], [2.08, 6.241, 7.746], [-8.321, 4.16, 7.746], [-8.321, 8.321, 7.746], [-4.16, 4.16, 7.746], [-4.16, 8.321, 7.746], [0.0, 0.0, 7.746], [0.0, 4.16, 7.746], [0.0, 8.321, 7.746], [-6.241, 4.16, 5.813], [-6.241, 8.321, 5.813], [-2.08, 4.16, 5.813], [-2.08, 8.321, 5.813], [-10.401, 4.16, 5.813], [2.08, 4.16, 5.813], [2.08, 8.321, 5.813], [-4.16, 10.401, 5.815], [-8.321, 6.241, 5.815], [-4.16, 2.08, 5.815], [-4.16, 6.241, 5.815], [-8.321, 10.401, 5.815], [-0.0, 2.08, 5.815], [-0.0, 6.241, 5.815], [-6.24, 2.08, 5.5], [-6.24, 6.241, 5.5], [-2.08, 2.08, 5.5], [-2.08, 6.241, 5.5], [-6.24, 10.401, 5.5], [-10.401, 6.241, 5.5], [2.08, 6.241, 5.5], [-1.684, 8.573, 14.335], [-3.926, 6.187, 14.22], [-6.553, 4.227, 14.266], [-4.472, 10.044, 14.292], [-6.8, 7.686, 14.386], [-9.883, 4.736, 14.412], [-8.039, 10.707, 14.284], [-10.127, 8.207, 14.28], [-12.745, 6.243, 14.207], [-10.837, 12.171, 14.328], [-0.516, 5.486, 14.366], [-3.686, 2.778, 14.363], [1.61, 7.99, 17.533], [-0.832, 5.554, 17.537], [-3.252, 3.133, 17.512], [-1.54, 9.025, 17.541], [-3.947, 6.575, 17.373], [-6.402, 4.184, 17.466], [-4.645, 10.058, 17.48], [-7.041, 7.625, 17.564], [-9.52, 5.233, 17.581], [-7.77, 11.087, 17.44], [-10.183, 8.658, 17.477], [-0.165, 2.084, 17.372], [-0.541, 0.438, 20.515], [1.193, 6.332, 20.515], [-1.234, 3.905, 20.515], [-3.661, 1.478, 20.515], [-1.927, 7.372, 20.515], [-4.354, 4.945, 20.515], [-6.781, 2.518, 20.515], [-5.048, 8.412, 20.515], [-7.475, 5.985, 20.515], [-9.902, 3.558, 20.515], [-8.168, 9.452, 20.515], [-10.595, 7.025, 20.515], [-0.078, 7.834, 23.376], [-2.505, 5.408, 23.376], [-4.932, 2.981, 23.376], [-3.199, 8.874, 23.376], [-5.626, 6.448, 23.376], [-8.052, 4.021, 23.376], [-6.319, 9.915, 23.376], [-8.746, 7.488, 23.376], [-11.173, 5.061, 23.376], [-9.439, 10.955, 23.376], [0.615, 4.367, 23.376], [-1.812, 1.94, 23.376]]}, "work_of_adhesion_is_capped": "The calculated work to part is larger than the metal's own work of cohesion, so the work of adhesion is the latter. The work to part is the interface's, and a margin of under about 0.1 J/m² doesn't settle which would break first.", "notes_on_the_results": {"warnings": ["By PET-MAD's energies of known phases, these two would react, by 0.04 eV an atom. This is their contact before any new phase has grown."]}, "run_times": ["search of a film's placings with PET-MAD (118 atoms): 142 s on 16 vCPUs (AMD EPYC).", "r²SCAN+rVV10 relaxation of a slab, 5 runs (48 to 118 atoms): 51 to 1,059 s each on 16 vCPUs (Intel Xeon)."]}